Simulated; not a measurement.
{"formula": "Sr2LuUO6", "space_group": "Fm-3m", "property": "relaxed structure and formation energy", "method": {"name": "r²SCAN+U (U = 1 eV on uranium)", "program": "dft", "known_error": "On oxides and halides of Ce and uranium in our tests, it missed measured formation enthalpies by 0.04 eV per atom on average."}, "notes": ["A learned potential took the relaxation's first steps, and DFT finished it. No distortion of lower symmetry was looked for, except any that an order of spins or orbitals brings, so the crystal may be unstable against one.", "The values with spin–orbit coupling rest on a further run, with no atom moved and the spins started along c. All the others leave it out.", "The hull is built from a list of measured and predicted phases of these elements, in the same method. Most of those were relaxed by a learned potential and then loosely by DFT, which in a few left the potential's cell as it was.", "The energies of the metals with a U, and of O₂, F₂ and Cl₂, each have a shift that is fitted to measured formation enthalpies.", "Our list of phases has no other structure of this formula, so none was compared.", "The relaxed crystal is itself among the listed phases, one from the Materials Project.", "The moments on uranium are the spins alone, without the orbital moment, which opposes the spin and is usually as large or larger. The real moments on uranium, and their order, may be quite different, or they may vanish.", "Uranium has no stable isotope, so this crystal is radioactive.", "Its gap is called direct or indirect in the zone of the magnetic cell, which is twice as large as the crystal's primitive cell and folds its bands.", "The formation energy isn't corrected for spin–orbit coupling.", "In our tests on UO₂, CeO₂ and CeF₃, the gap in r²SCAN+U was about 1 to 3 eV too narrow (against the measured gaps in Chen and Kaltsoyannis, J. Phys. Chem. C 126, 11426, 2022; Lukens et al., Chemical Science, 2023; and Itoh et al., Journal of Luminescence, 2009).", "With spin–orbit coupling a gap in r²SCAN+U is usually too narrow, so it needn't be nearer the real one than the gap without.", "r²SCAN+U can choose the wrong magnetic order, or give one to a crystal that really has none."], "caution": "Some of these results are doubtful; see the notes after them.", "values": {"formation_energy_eV_per_atom": -3.493, "energy_above_hull_meV_per_atom": 82, "band_gap_eV": 2.92, "gap_is_direct": true, "least_direct_gap_eV": 2.92, "density_g_per_cm3": 7.22, "volume_Å3_per_atom": 15.73, "magnetic_order": "antiferromagnetic", "kind_of_order_is_decided_in_this_method": true, "net_moment_μB_per_formula_unit": 0.0, "band_gap_with_spin_orbit_eV": 2.67, "dimensions_of_bonding": 3, "is_polar": false, "nearest_neighbours_Å": {"U–O": 2.13, "Lu–O": 2.16, "Sr–O": 3.03}, "neighbours": {"Sr": "12 O at 3.03 Å [SrO₁₂ cuboctahedron]", "Lu": "6 O at 2.16 Å [LuO₆ octahedron]", "U": "6 O at 2.13 Å [UO₆ octahedron]", "O": "1 U at 2.13 Å, 1 Lu at 2.16 Å and 4 Sr at 3.03 Å"}, "shortest_distances_of_other_pairs_Å": {"Sr–Lu": 3.71, "Sr–U": 3.71}, "lowest_mixture_of_other_formulas": [{"formula": "Sr4U2O9", "space_group": "P2_1/c", "share_of_atoms": 0.75, "formation_energy_eV_per_atom": -3.45, "structure_is_from": "the Materials Project"}, {"formula": "Lu2O3", "space_group": "Ia-3", "share_of_atoms": 0.25, "formation_energy_eV_per_atom": -3.949, "structure_is_from": "the Materials Project"}], "energy_above_that_mixture_meV_per_atom": 82}, "structure": {"cell": {"a": 8.57}, "sites": [["Sr", "8c", 0.25, 0.25, 0.25], ["Lu", "4a", 0, 0, 0], ["U", "4b", 0.5, 0.5, 0.5], ["O", "24e", 0.2518, 0, 0]], "relaxed_in": "r²SCAN+U (U = 1 eV on uranium)", "before_relaxation": {"source": "a calculated one from the Alexandria database", "space_group": "Fm-3m", "cell": {"a": 8.601}, "sites": [["Sr", "8c", 0.25, 0.25, 0.25], ["Lu", "4a", 0, 0, 0], ["U", "4b", 0.5, 0.5, 0.5], ["O", "24e", 0.2517, 0, 0]]}}, "notes_on_the_results": {"notes": ["The lowest orders that were compared lie within 1 meV per magnetic atom of each other, so in this method the crystal would order only below about 10 K, if at all, unless other pairs of spins couple more strongly.", "Through its 12 O, Sr shares faces with 6 Sr, 4 Lu and 4 U, and corners with 12 Sr. Through its 6 O, Lu shares faces with 8 Sr, and corners with 6 U. Through its 6 O, U shares faces with 8 Sr, and corners with 6 Lu.", "The formation energy is relative to fcc Sr (ferromagnetic in r²SCAN, unlike the real metal; the moments lower that metal by about 8 meV per Sr atom), hcp Lu (ferromagnetic in r²SCAN, unlike the real metal; the moments lower that metal by about 25 meV per Lu atom), uranium's fitted energy and O₂'s fitted energy.", "Occupations of the f shells' natural orbitals, out of 1 for each spin, with U = 1 eV on uranium: U, majority 0.99, 0.23 × 3, 0.08 × 3 and minority 0.18 × 3, 0.08 × 3, 0.00. These 5f orbitals are found without spin–orbit coupling, which would mix them, so the real states are combinations of them.", "The electrons with a U may settle in several states, and this is the lowest that a search found in this cell."]}, "run_times": {"relaxation_and_ground_state": ["The learned potential PET-OMat, first guess at the structure, which DFT may not use (10 atoms): 8 s on 4 vCPUs (AMD EPYC).", "r²SCAN+U single point, 9 runs: from 9 s (10 atoms, 4×4×4 k-mesh, light settings) to 29 s (20 atoms, 32 k-points, spin-polarised, light settings) on 4 vCPUs (Intel Xeon), summing to 2.8 min.", "r²SCAN+U single point (20 atoms, 108 k-points, spin-polarised): 44 s on 16 vCPUs (Intel Xeon).", "r²SCAN+U search for the lowest filling of the orbitals, 2 runs (16 k-points, spin-polarised, light settings): 16 s (20 atoms) and 49 s (10 atoms) on 4 vCPUs (Intel Xeon).", "r²SCAN+U relaxation (10 atoms, 4×4×4 k-mesh, spin-polarised, 5 steps): 43 s on 4 vCPUs (Intel Xeon).", "r²SCAN+U single point with band energies, 2 runs (20 atoms, 108 k-points, spin-polarised): 41 s (bands at 40 k-points) and 42 s (bands at 28 k-points) on 16 vCPUs (Intel Xeon).", "r²SCAN+U single point with band energies (20 atoms, 25 k-points, bands at 10 k-points, spin-polarised): 51 s on 4 vCPUs (Intel Xeon).", "r²SCAN+U+SOC single point with band energies, 2 runs (20 atoms, 25 k-points): 5.3 min (bands at 10 k-points) and 17 min (with a search for the band edges over many further k-points) on 16 vCPUs (Intel Xeon).", "Together these used 6.9 vCPU-hours."]}}